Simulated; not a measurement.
{"formula": "Mn5Al2SiB2", "space_group": "P4/mbm", "property": "relaxed structure and formation energy", "method": {"name": "r²SCAN", "program": "dft", "known_error": "On magnetic metals in our tests, it missed measured formation enthalpies by 0.08 eV per atom and volumes by 2% on average. Its competing phases and elements may have used any of our builds. Put on one zero, their energies agreed within 0.13 meV per atom in nine of ten, but about one magnetic run in fifty ended in another state."}, "notes": ["A learned potential took the relaxation's first steps, and DFT finished it. No distortion of lower symmetry was looked for, except any that an order of spins or orbitals brings, so the crystal may be unstable against one.", "The hull is built from a list of measured and predicted phases of these elements, in the same method. Most of those were relaxed by a learned potential and then loosely by DFT, which in a few left the potential's cell as it was.", "In our tests the cohesive energies of 22 transition metals missed by 0.4 eV per atom on average, and a compound carries its elements' errors in proportion.", "The states at the Fermi level are averaged over about 0.1 eV.", "A label such as Mn1 counts that element's sites, in the structure's order.", "Our list of phases has no other structure of this formula, so none was compared.", "r²SCAN can give a metal moments that are too large, or that the real one lacks, and can choose the wrong order."], "values": {"formation_energy_eV_per_atom": -0.26, "energy_above_hull_meV_per_atom": 130, "cohesive_energy_eV_per_atom": 4.3, "band_gap_eV": 0.0, "states_at_fermi_level_per_eV_per_atom": 0.42, "unenhanced_sommerfeld_coefficient_mJ_per_K2_per_mol_of_atoms": 0.99, "density_g_per_cm3": 5.88, "volume_Å3_per_atom": 10.69, "magnetic_order": "ferromagnetic", "kind_of_order_is_decided_in_this_method": true, "net_moment_μB_per_formula_unit": 8.66, "dimensions_of_bonding": 3, "is_polar": false, "nearest_neighbours_Å": {"Mn–B": 2.06, "Mn–Si": 2.38, "Al–B": 2.4}, "neighbours": {"Mn1": "4 B at 2.11 Å, 6 Mn (4 at 2.59 and 2 at 2.79 Å) and 4 Al at 2.61 Å", "Mn2": "2 B at 2.06 Å (85° apart), 2 Si at 2.38 Å, 6 Mn at 2.59 to 2.79 Å and 4 Al (2 at 2.66 and 2 at 2.72 Å)", "Al": "3 B (1 at 2.40 and 2 at 2.72 Å), 10 Mn (2 at 2.61, 4 at 2.66 and 4 at 2.72 Å) and 2 Al at 2.79 Å", "Si": "8 Mn at 2.38 Å [cube]", "B": "6 Mn (4 at 2.06 and 2 at 2.11 Å) and 3 Al (1 at 2.40 and 2 at 2.72 Å)"}, "shortest_distances_of_other_pairs_Å": {"Si–Si": 2.79, "Al–Si": 3.22}, "lowest_mixture_of_other_formulas": [{"formula": "MnB", "space_group": "Pnma", "share_of_atoms": 0.4, "formation_energy_eV_per_atom": -0.468, "structure_is_from": "the Materials Project"}, {"formula": "MnAl", "space_group": "P4/mmm", "share_of_atoms": 0.32, "formation_energy_eV_per_atom": -0.324, "structure_is_from": "the Materials Project"}, {"formula": "Mn5Si3", "space_group": "P6_3/mcm", "share_of_atoms": 0.16, "formation_energy_eV_per_atom": -0.378, "structure_is_from": "the Materials Project"}, {"formula": "MnAlSi", "space_group": "P4/nmm", "share_of_atoms": 0.12, "formation_energy_eV_per_atom": -0.319, "structure_is_from": "our own calculations"}], "energy_above_that_mixture_meV_per_atom": 130}, "structure": {"cell": {"a": 8.757, "c": 2.789}, "sites": [["Mn", "2c", 0, 0.5, 0.5], ["Mn", "8j", 0.0649, 0.2111, 0.5], ["Al", "4g", 0.1785, 0.6785, 0], ["Si", "2a", 0, 0, 0], ["B", "4g", 0.3724, 0.8724, 0]], "relaxed_in": "r²SCAN", "before_relaxation": {"source": "a calculated one from the Alexandria database", "space_group": "P4/mbm", "cell": {"a": 8.781, "c": 2.799}, "sites": [["Mn", "2c", 0, 0.5, 0.5], ["Mn", "8j", 0.0648, 0.2113, 0.5], ["Al", "4g", 0.1779, 0.6779, 0], ["Si", "2a", 0, 0, 0], ["B", "4g", 0.3733, 0.8733, 0]]}}, "notes_on_the_results": {"notes": ["The formation energy is relative to antiferromagnetic δ-Mn (lower in r²SCAN than its usual form), fcc Al, diamond Si and α-rhombohedral B."]}, "run_times": {"relaxation_and_ground_state": ["The learned potential PET-OMat, first guess at the structure, which DFT may not use (20 atoms): 8 s on 4 vCPUs (AMD EPYC).", "r²SCAN single point, 3 runs: from 25 s (20 atoms, 224 k-points, light settings) to 40 s (40 atoms, 24 k-points, spin-polarised) on 4 vCPUs (Intel Xeon), summing to 94 s.", "r²SCAN single point, 24 runs (spin-polarised): from 6 s (20 atoms, 256 k-points, light settings) to 60 s (20 atoms, 384 k-points) on 16 vCPUs, summing to 9.9 min.", "r²SCAN relaxation, 7 runs (spin-polarised): from 18 s (20 atoms, 162 k-points, 6 steps) to 84 s (40 atoms, 90 k-points, 8 steps) on 16 vCPUs, summing to 5.9 min.", "r²SCAN single point with band energies (20 atoms, 384 k-points, bands at 133 k-points, spin-polarised): 52 s on 16 vCPUs (Intel Xeon).", "Together these used 4.6 vCPU-hours."]}}